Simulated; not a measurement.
{"material": "amorphous Ta₆₇Hf₂₃Nb₁₀ oxide", "family": "optical oxide films and glasses", "design": {"base": "Ta", "second": "Hf", "second_percent": 23, "third": "Nb", "third_percent": 10, "fourth": null, "fourth_percent": 0}, "nominal_atomic_percent": {"Hf": 6.79, "Nb": 2.95, "O": 70.46, "Ta": 19.79}, "method": "The learned potential PET-MAD-S 1.6 cooled 6 melts of about 99 atoms (starting temperature 4200 to 4500 K) at 92 to 99 K/ps, with its pressure corrected to DFT's, to 45% of their starting temperature, and then to 300 K in a few ps. r²SCAN+rVV10 then relaxed each glass's atoms and volume at 0 K. Springs kept the hot anions from pairing. So fast a quench leaves more disorder than a real glass has, and the composition may really crystallise or unmix. VASP then calculated the cells in r²SCAN+rVV10 at one k-point, without spin. A cell counts as relaxed if no force is over 0.15 eV/Å. A learned potential proposes how the ions follow a strain or a field, and directions in which it slides are pinned. That can leave one cell's modulus a fifth too high. The moduli are Voigt's averages, an upper bound. Neighbours are counted within 1.32 times the cation's usual distance to its three nearest anions, and their means are over the cations. The mean bond length averages each kind of bond's median. The formation energy is from the elements' crystals and molecules, whose runs had their own cutoff and k-meshes, with no correction. The electrons' responses are plain r²SCAN's. The spectrum is of independent electrons on a finer mesh, with the empty bands raised by HSE06's shift. Tauc's line is fitted where α is 30,000 to 200,000 per cm, and no gap is given where it ends well below the cells' lowest transitions. The index is at 633 nm, from ε∞ in a finite field, with that spectrum's dispersion.", "check_against_measurements": {"summary": "Against measurements on dense films and bulk glasses of oxides and oxynitrides, this method's mean error, and its root-mean-square error in a change, were: density 1% low and 5% (45 cases); Young's modulus 18% low and 21% (29 cases); index 1% high and 3% (34 cases); dielectric constant κ 3% low and 37% (76 cases); Tauc gap 13% low and 23% (31 cases, and 1 with no value). Over amorphous materials of all sorts, they were 1% high and 2% for 50 bond lengths, and 1% high and 13% for 53 coordination numbers. No formation energy or thermal conductivity was compared.", "properties": {"density": {"bar": "met", "least_change_taken_as_resolved": "12%"}, "Young's modulus": {"bar": "missed, with an error in a change of 21% (23% among films), against a bar of 11% and 64% for predicting no change", "least_change_taken_as_resolved": "26%"}, "refractive index": {"bar": "missed, with an error in a change of 4.1% among films, against a bar of 3.5% and 19% for predicting no change", "least_change_taken_as_resolved": "7%"}, "dielectric constant κ": {"bar": "missed, with an error in a change of 37% (45% among films), against a bar of 15% and 90% for predicting no change", "least_change_taken_as_resolved": "57%"}, "Tauc gap": {"bar": "missed, with an error in a change of 23%, against a bar of 9% and 39% for predicting no change", "least_change_taken_as_resolved": "26%"}, "mean bond length": {"bar": "missed, with an error in a change of 2.7% among films, against a bar of 2% and 22% for predicting no change", "least_change_taken_as_resolved": "4%"}, "mean coordination number": {"bar": "missed, with an error in a change of 13% (15% among films), against a bar of 10% and 69% for predicting no change", "least_change_taken_as_resolved": "17%"}}}, "density_g_per_cm3": {"mean": 7.451, "standard_error": 0.05, "cells": 6}, "youngs_modulus_gpa": {"mean": 91.469, "standard_error": 5.627, "cells": 6}, "refractive_index": {"mean": 2.087, "standard_error": 0.007, "cells": 4}, "static_dielectric_constant": {"mean": 18.39, "standard_error": 1.244, "cells": 4}, "tauc_gap_ev": {"mean": 4.516, "standard_error": 0.086, "cells": 4}, "mean_coordination": {"mean": 5.722, "standard_error": 0.048, "cells": 6}, "mean_bond_length_angstrom": {"mean": 1.988, "standard_error": 0.004, "cells": 6}, "formation_energy_ev_per_atom": {"mean": -3.133, "standard_error": 0.006, "cells": 6}, "reuss_lower_bound_on_youngs_modulus_gpa": 80.972, "neighbours": {"Hf": {"O": {"number": 6.35, "median_distance_angstrom": 2.093}}, "Nb": {"O": {"number": 5.5, "median_distance_angstrom": 1.947}}, "O": {"Hf": {"number": 0.605, "median_distance_angstrom": 2.093}, "Nb": {"number": 0.236, "median_distance_angstrom": 1.947}, "Ta": {"number": 1.557, "median_distance_angstrom": 1.954}}, "Ta": {"O": {"number": 5.542, "median_distance_angstrom": 1.954}}}, "spectrum": {"note": "Near and below the gap it includes the defect states that so fast a quench leaves.", "photon_energy_ev": [3.5, 4.0, 4.5, 5.0, 5.5, 6.0, 6.5, 7.0, 7.5], "epsilon_2": [0.0, 0.003, 0.058, 0.46, 1.673, 3.453, 4.795, 5.322, 5.157]}, "notes_on_the_results": {"remarks": ["Cell 4's response to a field is kept, but is doubtful. ", "HSE06's highest filled and lowest empty levels at Γ, which may be a defect's, lie 4.02, 4.68, 4.41, 4.25 eV apart in the cells. It puts the six levels on each side of the gap 1.07 eV further apart, on average, than r²SCAN does.", "Tauc's line is fitted to the cells' mean r²SCAN spectrum of independent electrons, raised by that much, where α is 30,000 to 200,000 cm⁻¹. α first reaches 10,000 cm⁻¹ at 4.65 eV and 100,000 cm⁻¹ at 5.30 eV.", "The cells' own indices are 2.077, 2.085, 2.077, 2.108, and those cells' mean density is 7.457 g/cm³."]}, "run_times": ["melt and quench on the learned potential PET-MAD-S 1.6 (with VASP's single points, to correct its pressure), 6 runs (98 to 102 atoms): 3,206 to 7,614 s each on 4 vCPUs (AMD EPYC, Intel Xeon).", "r²SCAN+rVV10 relaxation in VASP, 6 runs (98 to 102 atoms): 358 to 2,519 s each on 16 vCPUs (AMD EPYC, Intel Xeon).", "r²SCAN response to a field in VASP, 4 runs (98 to 102 atoms): 2,877 to 3,300 s each on 16 vCPUs (AMD EPYC).", "r²SCAN response to a field in VASP (again, by damped steps, as the Born charges had missed their sum rule) (98 atoms): 5,937 s on 16 vCPUs (AMD EPYC).", "r²SCAN+rVV10 force constants in VASP, 4 runs (98 to 102 atoms): 765 to 1,217 s each on 16 vCPUs (AMD EPYC, Intel Xeon).", "r²SCAN+rVV10 elastic constants in VASP, 6 runs (98 to 102 atoms): 1,037 to 4,255 s each on 16 vCPUs (AMD EPYC, Intel Xeon).", "HSE06 levels in VASP, 4 runs (98 to 102 atoms): 275 to 337 s each on 16 vCPUs (AMD EPYC, Intel Xeon).", "r²SCAN optical spectrum in VASP, 4 runs (98 to 102 atoms): 780 to 1,160 s each on 16 vCPUs (AMD EPYC, Intel Xeon).", "r²SCAN response to a field in VASP (again, by damped steps, as the Born charges had missed their sum rule), with no result: 6,774 s on 16 vCPUs (AMD EPYC)."]}